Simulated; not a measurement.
{"formula": "Ag6MgF8", "space_group": "R-3", "property": "band gap under pressure", "method": {"name": "r²SCAN, from cells of slightly less and more volume with the shape and atoms relaxed, at 0 K", "program": "dft", "known_error": "In our tests of r²SCAN on nine mostly stiff crystals without moments, the gap's dE/d ln V was on average 1.0 eV from the measured one and its dE/dP 7 meV per GPa, though a soft crystal's error per GPa can be many times that."}, "notes": ["The remaining notes are on the crystal's structure and ground state.", "r²SCAN puts Cu's and Ag's filled d levels too high, so such a compound's gap is typically 1 to 2 eV too narrow, and can close."], "caution": "Some of these results are doubtful; see the notes after them.", "values": {"gap_slope_with_pressure_meV_per_GPa": -2.7, "gap_slope_with_log_volume_eV": 0.21, "least_direct_gap_slope_with_log_volume_eV": 0.52, "hydrostatic_bulk_modulus_GPa": 78.1}, "structure": {"cell": {"a": 7.069, "c": 14.085}, "sites": [["Ag", "18f", 0.0004, 0.4228, 0.9063], ["Mg", "3a", 0, 0, 0], ["F", "6c", 0, 0, 0.3508], ["F", "18f", 0.0296, 0.7875, 0.9191]], "relaxed_in": "r²SCAN", "starting_structure": "a calculated one from the Alexandria database"}, "ground_state": {"method": "r²SCAN", "program": "dft", "energy_above_hull_meV_per_atom": 24, "band_gap_eV": 1.05, "magnetic_order": "none"}, "notes_on_the_results": {"notes": ["With 2% less and more volume (steps of 0.02 in ln V), and the shape and atoms relaxed, the pressure changes by +1.65 and −1.48 GPa, which is a bulk modulus of 78.1 GPa. Each 1% of volume changes a by 0.37% and c by 0.26%.", "The r²SCAN gap changes by −3 meV when squeezed and by +5 meV when stretched, so dE/d ln V is 0.21 eV and dE/dP is −2.7 meV per GPa.", "The least direct gap changes by −9 meV when squeezed and by +12 meV when stretched, so its dE/d ln V is 0.52 eV and its dE/dP is −6.7 meV per GPa.", "A slope of under 1 eV in the volume is within the method's error, so even its sign is unsure."]}, "run_times": {"this_property": ["r²SCAN relaxation in a fixed cell, 5 runs (15 atoms, 6×6×6 k-mesh): from 12 s (2 steps) to 16 s (5 steps) on 16 vCPUs (AMD EPYC), summing to 70 s.", "r²SCAN single point with band energies, 3 runs (15 atoms, 50 k-points, bands at 28 k-points): 7 to 10 s each on 4 vCPUs (AMD EPYC), summing to 25 s.", "Together these used 20 vCPU-minutes."]}}